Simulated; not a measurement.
{"formula": "K2AlF5", "space_group": "P4/mmm", "property": "Seebeck coefficient against doping and temperature", "of": {"carriers": "holes"}, "method": {"name": "Boltzmann equation at a constant relaxation time, on r²SCAN's bands with spin–orbit coupling", "program": "The DFT code and BoltzTraP2 26.3.1", "known_error": "In our only tests with gaps over 1 eV in r²SCAN, on three oxides and TiCoSb, whose gaps reach 2.2 eV, it fell short of all 14 measured coefficients, typically by a third."}, "notes": ["BoltzTraP2 interpolated the bands from 74 k-points that symmetry leaves distinct, and misses further points near the edges by about 1 meV.", "Each mass is that of one parabolic band with as many holes and the same conductivity or Seebeck coefficient.", "While one sign of carrier conducts, the coefficient depends on how the relaxation time changes with energy, and not on its length. The second set of values has scattering in proportion to the density of states, which in doped crystals missed measurements by more, nearly always falling short, and sometimes had the wrong sign.", "Doping only moves the Fermi level in the static crystal's bands, which is crude at 10²¹ per cm³. Phonon drag and polarons are left out, and whether the crystal can be so doped or so heated isn't calculated.", "The remaining notes are on the crystal's structure and ground state.", "A real form can lie above another if it is made at high pressure or temperature. DFT can also misrank two forms, as r²SCAN puts rutile above anatase, and hcp Co above bcc.", "The gap of a halide in r²SCAN is typically 25 to 35% too narrow, by our tests."], "caution": "Some of these results are doubtful; see the notes after them.", "values": {"net_doping_per_cm3": [1e+18, 1e+19, 1e+20, 1e+21], "seebeck_coefficient_microvolt_per_K": {"300 K": [764, 566, 369, 178], "600 K": [817, 618, 420, 220], "900 K": [835, 637, 438, 238]}, "seebeck_coefficient_with_scattering_by_density_of_states_microvolt_per_K": {"300 K": [699, 501, 305, 128], "600 K": [796, 598, 400, 208], "900 K": [833, 635, 436, 239]}, "seebeck_coefficient_by_axis_microvolt_per_K": {"a": {"300 K": [765, 566, 369, 178], "600 K": [815, 617, 418, 218], "900 K": [831, 632, 434, 232]}, "c": {"300 K": [748, 550, 356, 207], "600 K": [881, 685, 488, 296], "900 K": [950, 755, 558, 362]}}, "conductivity_over_relaxation_time_1e18_per_ohm_m_s": {"300 K": [0.0035, 0.035, 0.34, 3.0], "600 K": [0.0022, 0.022, 0.22, 2.0], "900 K": [0.0016, 0.016, 0.16, 1.5]}, "conductivity_over_relaxation_time_by_axis_1e18_per_ohm_m_s": {"a": {"300 K": [0.0051, 0.051, 0.5, 4.5], "600 K": [0.0032, 0.032, 0.32, 3.0], "900 K": [0.0023, 0.023, 0.23, 2.2]}, "c": {"300 K": [0.00019, 0.0019, 0.018, 0.14], "600 K": [0.00016, 0.0016, 0.016, 0.15], "900 K": [0.00017, 0.0017, 0.017, 0.18]}}, "fermi_level_below_the_valence_band_top_eV": {"300 K": [-0.17, -0.11, -0.05, 0.02], "600 K": [-0.4, -0.28, -0.16, -0.04], "900 K": [-0.64, -0.46, -0.29, -0.1]}, "conductivity_mass_in_electron_masses": {"300 K": [8.2, 8.2, 8.3, 9.2], "600 K": [13, 13, 13, 14], "900 K": [18, 18, 18, 19]}, "seebeck_mass_in_electron_masses": {"300 K": [8.1, 8.1, 8.1, 7.9], "600 K": [6.1, 6.1, 6.1, 5.7], "900 K": [4.7, 4.7, 4.7, 4.4]}, "highest_power_factor_over_relaxation_time_1e10_W_per_m_K2_s": {"300 K": 9.7, "600 K": 9.8, "900 K": 8.5}, "doping_at_that_power_factor_per_cm3": {"300 K": 1e+21, "600 K": 1e+21, "900 K": 1e+21}, "seebeck_coefficient_at_that_power_factor_microvolt_per_K": {"300 K": 178, "600 K": 220, "900 K": 238}, "gap_of_these_bands_eV": 7.44}, "structure": {"cell": {"a": 5.901, "c": 3.69}, "sites": [["K", "2e", 0, 0.5, 0.5], ["Al", "1a", 0, 0, 0], ["F", "1b", 0, 0, 0.5], ["F", "4j", 0.2142, 0.2142, 0]], "relaxed_in": "r²SCAN", "starting_structure": "a measured one from the Crystallography Open Database"}, "ground_state": {"method": "r²SCAN", "program": "dft", "energy_above_hull_meV_per_atom": 10, "magnetic_order": "none"}, "notes_on_the_results": {"notes": ["The holes are so heavy that they may hop rather than move in bands, which the calculation assumes.", "The bands have a gap of 7.44 eV, against a gap of 7.44 eV without spin–orbit coupling.", "Within 0.3 eV of their top, the valence bands have maxima at Z (one valley). Valleys with a barrier of under 15 meV between them count as one.", "The values without an axis are for grains of all orientations side by side. It can conduct under 5% as well along c as it does at best, so the coefficient there is of little use.", "The highest power factor is sought among the dopings of 10¹⁷ to 10²¹ per cm³ that give the coefficient the carriers' own sign, and leave the Fermi level within 0.5 eV of the gap. At 300, 600 and 900 K it is still rising at one of those limits.", "The remaining notes are on the crystal's structure and ground state.", "The crystal lies 10 meV per atom above another structure of this formula, one built by analogy with a form of K₂FeF₅, in space group Pnma."]}, "run_times": {"this_property": ["r²SCAN+SOC single point with band energies, 2 runs (8 atoms, 72 k-points): 7 s (bands at 42 k-points) and 9 s (bands at 52 k-points) on 16 vCPUs.", "r²SCAN+SOC single point with band energies (8 atoms, 72 k-points, bands at 16 k-points): 11 s on 4 vCPUs (AMD EPYC).", "BoltzTraP2, band interpolation and Boltzmann transport (8 atoms, 9 bands, 74 irreducible k-points): 6 s on 4 vCPUs (AMD EPYC).", "BoltzTraP2, band interpolation and search for valleys (8 atoms, 9 bands, 74 irreducible k-points): 2 s on 4 vCPUs (AMD EPYC).", "Together these used 5.5 vCPU-minutes."]}}